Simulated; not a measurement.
{"formula": "WB2", "space_group": "P6_3/mmc", "property": "relaxed structure and ground state", "method": {"name": "vdW-DF3-opt2", "program": "VASP 6.6.1", "in_general": "The crystal is relaxed with density functional theory in VASP, a plane-wave PAW code, using vdW-DF3-opt2, a nonlocal van der Waals functional, with spin. DFT starts from a learned potential's guess (PET-MAD or PET-OMat) where that lies near the starting structure, and from the starting structure too where the guess goes far. A few collinear magnetic orders are tried wherever a moment survives, and the relaxation keeps the starting symmetry unless such an order lowers it. All this is at 0 K, for perfectly ordered crystals, without zero-point energy, spin–orbit coupling or a Hubbard U. VASP gives the energies, forces and stresses, and our own optimiser moves the atoms and the cell, with the stress corrected for the finite cutoff.", "caveats": ["This compound was long called W₂B₅, but is now known to be W₂B₄."]}, "values": {"volume_Å3_per_atom": 9.16, "density_g_per_cm3": 12.41, "formation_energy_eV_per_atom": -0.336, "band_gap_eV": 0.0, "magnetic_order": "none"}, "structure": {"cell": {"a": 3.007, "c": 14.036}, "sites": [["W", "4f", "1/3", "2/3", 0.6349], ["B", "2b", 0, 0, 0.25], ["B", "2c", "1/3", "2/3", 0.25], ["B", "4f", "1/3", "2/3", 0.0231]], "relaxed_in": "vdW-DF3-opt2", "starting_structure": "a calculated one from the Materials Project", "before_relaxation": {"space_group": "P6_3/mmc", "cell": {"a": 3.015, "c": 13.957}, "sites": [["W", "4f", "1/3", "2/3", 0.6356], ["B", "2b", 0, 0, 0.25], ["B", "2c", "1/3", "2/3", 0.25], ["B", "4f", "1/3", "2/3", 0.0233]]}}, "measured": ["Measured at an unlisted temperature: a = 2.983 Å and c = 13.879 Å (Arkiv foer Kemi 30, 115, 1969; COD 1510852). The relaxed volume is 2.8% larger. In the measured cell, the relaxed fractional coordinates put every atom within 0.04 Å of its measured place."], "notes_on_the_results": {"notes": ["Relaxed WB₂: space group P6_3/mmc, 12 atoms in the primitive cell, 9.16 Å³ per atom, 12.41 g/cm³", "Neighbours: W has 10 B (1 at 2.22, 3 at 2.34 and 6 at 2.37 Å) and 7 W (6 at 3.01 and 1 at 3.23 Å). B1 has 3 B at 1.74 Å and 6 W at 2.37 Å. B2 has 3 B at 1.74 Å and 6 W at 2.37 Å. B3 has 3 B at 1.85 Å and 4 W (1 at 2.22 and 3 at 2.34 Å).", "Formation energy: −0.336 eV per atom, from bcc W (space group Im-3m) and α-rhombohedral B (space group R-3m).", "Magnetism: no moments. No lower state came from starting with parallel spins.", "Band gap (vdW-DF3-opt2): none, so it is a metal. The density of states at the Fermi level, averaged over about 0.1 eV, is 0.25 per eV per atom."]}, "run_times": {"this_calculation": ["The learned potential PET-MAD, first guess at the structure, which DFT may not use (12 atoms): 14 s on 4 vCPUs (Intel Xeon).", "VASP, vdW-DF3-opt2 single point, 4 runs (12 atoms): from 54 s (72 k-points, spin-polarised, light settings) to 88 s (363 k-points, light settings) on 16 vCPUs, summing to 4.6 min.", "The learned potential PET-OMat, finite-difference Hessian to precondition DFT's relaxation (12 atoms): 11 s on 4 vCPUs (Intel Xeon).", "VASP, vdW-DF3-opt2 relaxation (12 atoms, 300 k-points, 3 steps): 1.7 min on 16 vCPUs (Intel Xeon).", "VASP, vdW-DF3-opt2 single point with band energies (12 atoms, 507 k-points, bands at 108 k-points): 2.7 min on 16 vCPUs (AMD EPYC).", "Together these used 2.4 vCPU-hours."]}}